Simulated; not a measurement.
{"formula": "BiCrO4Cl", "space_group": "C2/m", "property": "band gap", "method": {"name": "HSE06, without phonons or spin–orbit coupling, but for the values that name the coupling", "program": "dft", "known_error": "We have no test on chromates, and in our tests on 35 oxides of other early transition metals with wide gaps, HSE06 lay 1.0 eV above the measured edge of absorption on average."}, "notes": ["The chromate ion also absorbs light below this gap, by an excitation within the ion, so the gap is no edge of absorption.", "The change that spin–orbit coupling makes to the gap is from HSE06 made self-consistent with it.", "Coordinates of k are in the reciprocal axes of the conventional cell."], "values": {"band_gap_eV": 3.17, "gap_type": "indirect", "valence_top_at": "zone-boundary point k = (0, 0, 0.5)", "conduction_bottom_at": "zone-boundary point k = (1, 0, 0)", "least_direct_gap_eV": 3.35, "least_direct_gap_at": "zone-boundary point k = (1, 0, 0)", "band_gap_with_spin_orbit_eV": 2.99, "least_direct_gap_with_spin_orbit_eV": 3.19}, "structure": {"cell": {"a": 10.165, "b": 7.238, "c": 6.764, "beta": 105}, "sites": [["Bi", "4i", 0.216, 0, 0.1339], ["Cr", "4i", 0.3609, 0, 0.7282], ["Cl", "4i", 0.0176, 0, 0.7607], ["O", "4i", 0.2779, 0, 0.4867], ["O", "4i", 0.4782, 0, 0.2494], ["O", "8j", 0.1835, 0.319, 0.1507]], "relaxed_in": "r²SCAN", "starting_structure": "a calculated one from the Alexandria database"}, "ground_state": {"method": "r²SCAN", "program": "dft", "energy_above_hull_meV_per_atom": 0, "band_gap_eV": 2.33, "band_gap_with_spin_orbit_eV": 2.22, "magnetic_order": "none"}, "run_times": {"this_property": ["HSE06 single point with band energies, 2 runs (14 atoms): 8 s (18 k-points, bands at 2 k-points) and 12 s (48 k-points, bands at 7 k-points) on 16 vCPUs (AMD EPYC).", "HSE06+SOC single point with band energies (14 atoms, 18 k-points, bands at 2 k-points): 58 s on 16 vCPUs (AMD EPYC).", "Together these used 21 vCPU-minutes."]}}